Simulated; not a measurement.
{"formula": "V5P3N", "space_group": "P6_3/mcm", "property": "relaxed structure and formation energy", "method": {"name": "r²SCAN", "program": "dft", "known_error": "On magnetic metals in our tests, it missed measured formation enthalpies by 0.08 eV per atom and volumes by 2% on average. Its competing phases and elements may have used one too. Put on one zero, their energies agreed within 0.13 meV per atom in nine of ten, but about one magnetic run in fifty ended in another state."}, "notes": ["A learned potential took the relaxation's first steps, and DFT finished it. No distortion of lower symmetry was looked for, except any that an order of spins or orbitals brings, so the crystal may be unstable against one.", "The hull is built from a list of measured and predicted phases of these elements, in the same method. Most of those were relaxed by a learned potential and then loosely by DFT, which in a few left the potential's cell as it was.", "In our tests the cohesive energies of 22 transition metals missed by 0.4 eV per atom on average, and a compound carries its elements' errors in proportion.", "The states at the Fermi level are averaged over about 0.1 eV.", "A label such as V1 counts that element's sites, in the structure's order.", "Our list of phases has no other structure of this formula, so none was compared."], "caution": "Some of these results are doubtful; see the notes after them.", "values": {"formation_energy_eV_per_atom": -0.931, "energy_above_hull_meV_per_atom": 95, "cohesive_energy_eV_per_atom": 5.19, "band_gap_eV": 0.0, "states_at_fermi_level_per_eV_per_atom": 0.59, "unenhanced_sommerfeld_coefficient_mJ_per_K2_per_mol_of_atoms": 1.38, "density_g_per_cm3": 5.86, "volume_Å3_per_atom": 11.39, "magnetic_order": "antiferromagnetic", "kind_of_order_is_decided_in_this_method": true, "net_moment_μB_per_formula_unit": 0.0, "dimensions_of_bonding": 3, "is_polar": false, "nearest_neighbours_Å": {"V–N": 2.02, "V–P": 2.4}, "neighbours": {"V1": "6 P at 2.43 Å and 8 V (2 at 2.53 and 6 at 2.98 Å)", "V2": "2 N at 2.02 Å (78° apart), 5 P (2 at 2.40, 1 at 2.49 and 2 at 2.80 Å) and 10 V (2 at 2.73 and 8 at 2.98 Å) [distorted VN₂P₅ pentagonal bipyramid]", "P": "9 V (7 at 2.40 to 2.49 and 2 at 2.80 Å) and 2 P at 2.85 Å", "N": "6 V at 2.02 Å"}, "lowest_mixture_of_other_formulas": [{"formula": "V4P3", "space_group": "Cmcm", "share_of_atoms": 0.778, "formation_energy_eV_per_atom": -0.933, "structure_is_from": "the Materials Project"}, {"formula": "VN", "space_group": "P-6m2", "share_of_atoms": 0.222, "formation_energy_eV_per_atom": -1.355, "structure_is_from": "the Materials Project"}], "energy_above_that_mixture_meV_per_atom": 95}, "structure": {"cell": {"a": 6.836, "c": 5.068}, "sites": [["V", "4d", "1/3", "2/3", 0], ["V", "6g", 0.2306, 0, 0.25], ["P", "6g", 0.5951, 0, 0.25], ["N", "2b", 0, 0, 0]], "relaxed_in": "r²SCAN", "before_relaxation": {"source": "a calculated one from the Materials Project", "space_group": "P6_3/mcm", "cell": {"a": 6.848, "c": 5.127}, "sites": [["V", "4d", "1/3", "2/3", 0], ["V", "6g", 0.2313, 0, 0.25], ["P", "6g", 0.5954, 0, 0.25], ["N", "2b", 0, 0, 0]]}}, "notes_on_the_results": {"notes": ["The formation energy is relative to bcc V, black P (measured enthalpies start from red P or else from white P, which lies higher) and N₂ molecules.", "The relaxed crystal is itself among the listed phases, one from the Materials Project, and the Materials Project or the COD lists a sample in its space group.", "DFT often gives a metal weak moments that the real one lacks, so this one's may not be real."]}, "run_times": {"relaxation_and_ground_state": ["r²SCAN single point, 2 runs (18 atoms): 10 s (288 k-points, light settings) and 15 s (80 k-points, spin-polarised) on 4 vCPUs (AMD EPYC).", "r²SCAN single point, 28 runs (18 atoms, spin-polarised): from 8 s to 74 s (both of those: 288 k-points, light settings) on 16 vCPUs, summing to 14 min.", "r²SCAN relaxation, 2 runs (18 atoms, spin-polarised): 22 s (288 k-points, 7 steps) and 27 s (640 k-points, 4 steps) on 16 vCPUs (AMD EPYC).", "r²SCAN single point, 20 runs (18 atoms, 288 k-points, spin-polarised, light settings): 62 s to 6.9 min each on 16 vCPUs, summing to 62 min.", "r²SCAN single point, 4 runs (18 atoms, 288 k-points, spin-polarised, light settings): 4.8 to 7.3 min each on 32 vCPUs (AMD EPYC), summing to 22 min.", "r²SCAN single point with band energies (18 atoms, 640 k-points, bands at 169 k-points, spin-polarised): 1.8 min on 16 vCPUs (AMD EPYC).", "Together these used 33 vCPU-hours."]}}